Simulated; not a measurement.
{"formula": "Hf3ZrSe8", "space_group": "R-3m", "property": "relaxed structure and formation energy", "method": {"name": "r²SCAN+rVV10", "program": "dft", "known_error": "On layered crystals in our tests, it missed measured formation enthalpies by 0.08 eV per atom and volumes by 1.9% on average. Its competing phases and elements may have used any of our builds. Put on one zero, their energies agreed within 0.13 meV per atom in nine of ten, but about one magnetic run in fifty ended in another state."}, "notes": ["A learned potential took the relaxation's first steps, and DFT finished it. No distortion of lower symmetry was looked for, except any that an order of spins or orbitals brings, so the crystal may be unstable against one.", "The values with spin–orbit coupling rest on a further run, with no atom moved. All the others leave it out.", "The hull is built from a list of measured and predicted phases of these elements, in the same method. Most of those were relaxed by a learned potential and then loosely by DFT, which in a few left the potential's cell as it was.", "In our tests the cohesive energies of 22 transition metals missed by 0.4 eV per atom on average, and a compound carries its elements' errors in proportion.", "A label such as Se1 counts that element's sites, in the structure's order.", "The formation energy is relative to hcp Hf, ω-Zr (lower in r²SCAN+rVV10 than its usual form) and trigonal Se.", "With spin–orbit coupling a gap in r²SCAN+rVV10 is usually too narrow, so it needn't be nearer the real one than the gap without."], "caution": "Some of these results are doubtful; see the notes after them.", "structure": {"cell": {"a": 7.526, "c": 19.068}, "sites": [["Hf", "9d", 0.5, 0, 0.5], ["Zr", "3b", 0, 0, 0.5], ["Se", "6c", 0, 0, 0.2483], ["Se", "18h", 0.1654, 0.8346, 0.0848]], "relaxed_in": "r²SCAN+rVV10", "before_relaxation": {"source": "a calculated one from the Alexandria database", "space_group": "C2/m", "cell": {"a": 13.083, "b": 7.56, "c": 8.279, "beta": 122.37}, "sites": [["Hf", "2a", 0, 0, 0], ["Hf", "4e", 0.25, 0.25, 0], ["Zr", "2b", 0, 0.5, 0], ["Se", "4i", 0.2429, 0, 0.2249], ["Se", "4i", 0.2551, 0, 0.7739], ["Se", "8j", 0.0074, 0.2477, 0.7739]]}}, "values": {"formation_energy_eV_per_atom": -1.542, "energy_above_hull_meV_per_atom": 9, "cohesive_energy_eV_per_atom": 5.51, "band_gap_eV": 0.62, "gap_is_direct": true, "least_direct_gap_eV": 0.62, "density_g_per_cm3": 6.7, "volume_Å3_per_atom": 25.98, "magnetic_order": "none", "formation_energy_with_spin_orbit_eV_per_atom": -1.541, "band_gap_with_spin_orbit_eV": 0.45, "least_direct_gap_with_spin_orbit_eV": 0.45, "dimensions_of_bonding": 2, "is_polar": false, "nearest_neighbours_Å": {"Hf–Se": 2.67, "Zr–Se": 2.69}, "neighbours": {"Hf": "6 Se at 2.67 Å [HfSe₆ octahedron]", "Zr": "6 Se at 2.69 Å [ZrSe₆ octahedron]", "Se1": "3 Hf at 2.67 Å", "Se2": "2 Hf at 2.67 Å and 1 Zr at 2.69 Å"}, "shortest_distances_of_other_pairs_Å": {"Hf–Hf": 3.76, "Hf–Zr": 3.76}, "lowest_mixture_of_other_formulas": [{"formula": "HfSe2", "space_group": "P-3m1", "share_of_atoms": 0.75, "formation_energy_eV_per_atom": -1.545, "structure_is_from": "the Materials Project"}, {"formula": "ZrSe2", "space_group": "P-3m1", "share_of_atoms": 0.25, "formation_energy_eV_per_atom": -1.57, "structure_is_from": "the Materials Project"}], "energy_above_that_mixture_meV_per_atom": 9}, "notes_on_the_results": {"notes": ["With a gap as narrow as this crystal's, r²SCAN+rVV10 can put the wrong valley lowest, as it does in Ge.", "The crystal's relaxation began in space group C2/m with 12 atoms in the primitive cell, and ended within 0.03 Å of the higher symmetry of space group R-3m.", "Through its 6 Se, Hf shares edges with 4 Hf and 2 Zr. Through its 6 Se, Zr shares edges with 6 Hf.", "The strongest bonds, judged by their lengths, form layers, and the shortest contact between those is Se–Se at 3.89 Å.", "No other structure of this formula was found to lie lower.", "No moments survive from a start with parallel spins.", "The band gap is direct, at Γ.", "At its size, the gap in r²SCAN+rVV10 is typically 20 to 40% too narrow, by our tests, and can be under half the real one."]}, "run_times": {"relaxation_and_ground_state": ["The learned potential PET-MAD, first guess at the structure, which DFT may not use (12 atoms): 11 s on 4 vCPUs (Intel Xeon).", "r²SCAN+rVV10 single point, 2 runs (12 atoms): 14 s (48 k-points) and 23 s (3×3×3 k-mesh, spin-polarised) on 4 vCPUs (AMD EPYC).", "r²SCAN+rVV10 single point (12 atoms, 128 k-points): 10 s on 16 vCPUs (AMD EPYC).", "r²SCAN+rVV10 relaxation, 2 runs (12 atoms): 8 s (5×5×5 k-mesh, 2 steps) and 17 s (72 k-points, 6 steps) on 16 vCPUs (AMD EPYC).", "r²SCAN+rVV10 single point with band energies (12 atoms, 4×4×4 k-mesh, bands at 134 k-points): 18 s on 16 vCPUs (AMD EPYC).", "r²SCAN+rVV10 single point with band energies (12 atoms, 4×4×4 k-mesh, bands at 5 k-points): 25 s on 4 vCPUs (AMD EPYC).", "r²SCAN+rVV10+SOC single point with band energies, 2 runs (12 atoms, 48 k-points): 24 s (bands at 12 k-points) and 28 s (with a search for the band edges over many further k-points) on 16 vCPUs (AMD EPYC).", "Together these used 33 vCPU-minutes."]}}